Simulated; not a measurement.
{"formula": "K2ThO3", "space_group": "C2/m", "property": "electric field gradients and quadrupole couplings", "method": {"name": "r²SCAN", "program": "dft", "known_error": "In our tests on 74 crystals, 83 quadrupole couplings of various elements lay typically 10% from the measured ones, and within 25% four times in five, though small ones can be far off."}, "notes": ["The gradients are for atoms at rest. Vzz is the tensor's principal value of largest size. A coupling is the size of eQVzz/h, for the isotope's tabulated quadrupole moment Q (Stone, IAEA, INDC(NDS)-0833, 2021). A site's number counts its element's sites in the structure's order.", "Spin–orbit coupling is left out, which can move the gradients at and beside Th. In our tests it moved some heavy elements' by next to nothing, and Bi's in Bi₂Se₃ by over half.", "We haven't compared a gradient at Th with measurement, so the known error doesn't cover it.", "The remaining notes are on the crystal's structure and ground state.", "The gap in r²SCAN is typically 20 to 30% too narrow, by our tests.", "With spin–orbit coupling a gap in r²SCAN is usually too narrow, so it needn't be nearer the real one than the gap without."], "values": {"sites": {"K1": {"Vzz_1e21_V_per_m2": -4.54, "asymmetry": 0.38, "Vzz_axis": "at 14° to its shortest bond (to O)", "isotope": "39K", "quadrupole_coupling_size_MHz": 6.62, "highest_NQR_line_MHz": 3.39}, "K2": {"Vzz_1e21_V_per_m2": 2.9, "asymmetry": 0.06, "Vzz_axis": "at 63° to its shortest bond (to O)", "isotope": "39K", "quadrupole_coupling_size_MHz": 4.23, "highest_NQR_line_MHz": 2.12}, "K3": {"Vzz_1e21_V_per_m2": -3.19, "asymmetry": 0.44, "Vzz_axis": "at 39° to its shortest bond (to O)", "isotope": "39K", "quadrupole_coupling_size_MHz": 4.65, "highest_NQR_line_MHz": 2.4}, "Th": {"Vzz_1e21_V_per_m2": 26.7, "asymmetry": 0.1, "isotope": "229Th", "quadrupole_coupling_size_MHz": 2007, "highest_NQR_line_MHz": 601}, "O1": {"Vzz_1e21_V_per_m2": -1.01, "asymmetry": 0.31, "isotope": "17O", "quadrupole_coupling_size_MHz": 0.624, "highest_NQR_line_MHz": 0.184}, "O2": {"Vzz_1e21_V_per_m2": -1.12, "asymmetry": 0.39, "isotope": "17O", "quadrupole_coupling_size_MHz": 0.696, "highest_NQR_line_MHz": 0.203}}}, "structure": {"cell": {"a": 6.428, "b": 11.089, "c": 6.632, "beta": 109.3}, "sites": [["K", "2a", 0, 0, 0], ["K", "2d", 0, 0.5, 0.5], ["K", "4g", 0, 0.3436, 0], ["Th", "4h", 0, 0.1673, 0.5], ["O", "4i", 0.1851, 0, 0.6974], ["O", "8j", 0.2403, 0.1918, 0.3024]], "relaxed_in": "r²SCAN", "starting_structure": "a calculated one from the Alexandria database"}, "ground_state": {"method": "r²SCAN", "program": "dft", "energy_above_hull_meV_per_atom": 0, "magnetic_order": "none"}, "run_times": {"this_property": ["r²SCAN single point with electric field gradients (12 atoms, 192 k-points): 27 s on 4 vCPUs (Intel Xeon)."]}}